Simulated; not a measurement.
{"material": "amorphous Si₅₉B₄₁ oxide", "family": "silicate glasses and oxynitrides", "design": {"base": "Si", "second": "B", "second_percent": 41, "third": null, "third_percent": 0, "fourth": null, "fourth_percent": 0, "nitrogen": 0}, "nominal_atomic_percent": {"B": 14.67, "O": 64.22, "Si": 21.11}, "method": "One cell of this glass, which learned potentials quenched from the melt and DFT then relaxed. One cell's values scatter about the glass's. Springs kept the hot anions from pairing. So fast a quench leaves more disorder than a real glass has, and the composition may really crystallise or unmix. VASP then calculated the cells in r²SCAN+rVV10 at one k-point, without spin. A cell counts as relaxed if no force is over 0.15 eV/Å. A learned potential proposes how the ions follow a strain or a field, and directions in which it slides are pinned. That can leave one cell's modulus a fifth too high. The moduli are Voigt's averages, an upper bound. Neighbours are counted within 1.32 times the cation's usual distance to its three nearest anions, and their means are over the cations. The mean bond length averages each kind of bond's median. The formation energy is from the elements' crystals and molecules, whose runs had their own cutoff and k-meshes, with no correction. The electrons' responses are plain r²SCAN's. The spectrum is of independent electrons on a finer mesh, with the empty bands raised by HSE06's shift. Tauc's line is fitted where α is 30,000 to 200,000 per cm, and no gap is given where it ends well below the cells' lowest transitions. The index is at 633 nm, from ε∞ in a finite field, with that spectrum's dispersion.", "check_against_measurements": {"summary": "Against measurements on dense films and bulk glasses of oxides and oxynitrides, this method's mean error, and its root-mean-square error in a change, were: density 1% low and 5% (45 cases); Young's modulus 18% low and 21% (29 cases); index 1% high and 3% (34 cases); dielectric constant κ 3% low and 37% (76 cases); Tauc gap 13% low and 23% (31 cases, and 1 with no value). Over amorphous materials of all sorts, they were 1% high and 2% for 50 bond lengths, and 1% high and 13% for 53 coordination numbers. No formation energy or thermal conductivity was compared.", "properties": {"density": {"bar": "met", "least_change_taken_as_resolved": "12%"}, "Young's modulus": {"bar": "missed, with an error in a change of 21% (23% among films), against a bar of 11% and 64% for predicting no change", "least_change_taken_as_resolved": "26%"}, "refractive index": {"bar": "missed, with an error in a change of 4.1% among films, against a bar of 3.5% and 19% for predicting no change", "least_change_taken_as_resolved": "7%"}, "dielectric constant κ": {"bar": "missed, with an error in a change of 37% (45% among films), against a bar of 15% and 90% for predicting no change", "least_change_taken_as_resolved": "57%"}, "Tauc gap": {"bar": "missed, with an error in a change of 23%, against a bar of 9% and 39% for predicting no change", "least_change_taken_as_resolved": "26%"}, "mean bond length": {"bar": "missed, with an error in a change of 2.7% among films, against a bar of 2% and 22% for predicting no change", "least_change_taken_as_resolved": "4%"}, "mean coordination number": {"bar": "missed, with an error in a change of 13% (15% among films), against a bar of 10% and 69% for predicting no change", "least_change_taken_as_resolved": "17%"}}}, "atoms_in_the_cell": {"B": 16, "O": 66, "Si": 21}, "density_g_per_cm3": 2.112, "youngs_modulus_gpa": 49.176, "mean_coordination": 3.568, "mean_bond_length_angstrom": 1.526, "formation_energy_ev_per_atom": -2.793, "static_dielectric_constant": 3.674, "refractive_index": 1.47, "tauc_gap_ev": 8.308, "bulk_modulus_gpa": 27.509, "shear_modulus_gpa": 20.455, "electronic_dielectric_constant": 2.138, "hse06_gap_between_levels_at_gamma_ev": 7.257, "failures": [], "structure_from_the_learned_potential": {"cubic_cell_side_angstrom": 11.283, "positions_angstrom": {"B": [[9.176, 7.999, 6.899], [0.881, 1.688, 9.783], [5.288, 4.478, 2.837], [2.925, 3.715, 3.38], [10.188, 2.578, 3.518], [7.238, 4.352, 8.875], [8.477, 0.235, 10.904], [10.884, 6.613, 3.804], [0.469, 11.022, 5.462], [10.583, 9.951, 7.41], [0.683, 10.378, 9.268], [7.318, 4.567, 1.237], [4.801, 0.966, 3.171], [4.966, 4.704, 10.176], [8.873, 4.757, 0.297], [9.259, 0.772, 2.079]], "O": [[1.979, 7.974, 0.189], [0.668, 9.178, 2.196], [8.542, 3.885, 1.363], [5.009, 10.609, 0.367], [2.114, 7.03, 8.92], [9.482, 2.408, 4.695], [3.204, 4.709, 8.054], [9.488, 1.879, 7.338], [6.077, 0.94, 2.639], [5.564, 5.471, 3.733], [9.952, 4.852, 10.808], [0.697, 4.108, 0.958], [4.847, 6.02, 10.539], [11.201, 2.543, 10.256], [1.078, 4.85, 9.752], [7.855, 7.719, 6.791], [10.464, 7.912, 3.933], [6.505, 10.582, 4.644], [2.414, 10.458, 0.747], [5.193, 3.03, 7.096], [10.154, 1.716, 2.474], [8.537, 0.108, 3.032], [4.627, 1.521, 9.108], [10.853, 9.749, 8.725], [10.092, 7.006, 7.102], [7.504, 10.557, 10.91], [3.968, 3.817, 10.474], [0.561, 0.381, 9.663], [7.487, 5.362, 8.002], [4.034, 9.804, 4.948], [9.807, 4.376, 6.58], [3.5, 1.499, 0.169], [0.886, 5.447, 7.202], [3.236, 8.692, 2.543], [6.755, 9.715, 2.098], [0.382, 2.661, 6.029], [8.802, 0.878, 9.74], [5.75, 6.351, 6.263], [1.554, 0.52, 5.182], [1.817, 9.651, 9.419], [0.111, 10.855, 6.76], [4.039, 8.446, 9.902], [2.813, 2.497, 6.586], [4.638, 1.104, 4.523], [1.657, 8.654, 4.596], [9.576, 9.294, 6.783], [8.188, 3.385, 9.067], [3.833, 4.734, 5.544], [6.085, 7.457, 8.677], [11.082, 5.867, 4.909], [2.102, 2.2, 9.422], [2.163, 4.768, 2.956], [3.743, 0.527, 2.466], [5.017, 0.198, 6.843], [11.038, 3.634, 3.409], [11.199, 6.097, 2.576], [7.675, 5.49, 0.236], [9.185, 0.554, 0.74], [7.01, 1.341, 7.906], [11.067, 10.429, 4.434], [6.231, 8.272, 11.221], [2.323, 2.698, 4.048], [6.132, 4.287, 1.778], [4.236, 3.613, 2.968], [3.855, 7.228, 4.664], [6.064, 4.197, 9.55]], "Si": [[4.763, 5.975, 5.06], [5.055, 11.018, 5.299], [5.338, 7.512, 10.101], [1.834, 5.499, 8.498], [3.764, 3.766, 6.839], [5.435, 1.518, 7.714], [0.615, 4.621, 2.473], [10.757, 5.683, 6.477], [6.387, 9.778, 0.511], [7.0, 10.953, 3.131], [8.39, 1.866, 8.541], [0.302, 9.065, 3.767], [1.767, 2.097, 5.434], [3.714, 0.107, 0.904], [2.447, 8.251, 9.921], [10.071, 2.83, 6.162], [6.786, 6.708, 7.445], [3.582, 2.289, 10.071], [2.081, 9.03, 1.422], [3.231, 8.625, 4.182], [0.103, 4.074, 10.753]]}}, "structure_relaxed_by_dft": {"cubic_cell_side_angstrom": 11.266, "positions_angstrom": {"B": [[9.181, 7.957, 6.894], [0.856, 1.699, 9.775], [5.293, 4.465, 2.825], [2.937, 3.691, 3.372], [10.157, 2.601, 3.5], [7.208, 4.321, 8.861], [8.466, 0.215, 10.887], [10.871, 6.619, 3.802], [0.513, 10.985, 5.45], [10.584, 9.913, 7.398], [0.672, 10.369, 9.273], [7.319, 4.604, 1.217], [4.801, 0.991, 3.179], [4.935, 4.704, 10.163], [8.876, 4.804, 0.273], [9.254, 0.763, 2.083]], "O": [[1.999, 7.954, 0.181], [0.649, 9.142, 2.177], [8.587, 4.02, 1.423], [4.982, 10.592, 0.377], [2.118, 7.034, 8.882], [9.412, 2.458, 4.662], [3.244, 4.718, 8.05], [9.445, 1.873, 7.314], [6.085, 0.959, 2.658], [5.554, 5.456, 3.73], [9.956, 4.889, 10.768], [0.711, 4.118, 0.957], [4.828, 6.017, 10.549], [11.163, 2.565, 10.244], [1.109, 4.852, 9.739], [7.865, 7.654, 6.767], [10.425, 7.913, 3.931], [6.483, 10.568, 4.657], [2.391, 10.45, 0.759], [5.177, 3.011, 7.048], [10.142, 1.723, 2.466], [8.536, 0.099, 3.045], [4.592, 1.545, 9.093], [10.825, 9.742, 8.724], [10.113, 6.978, 7.122], [7.476, 10.537, 10.902], [3.94, 3.82, 10.48], [0.552, 0.388, 9.672], [7.478, 5.301, 7.958], [4.007, 9.794, 4.939], [9.822, 4.358, 6.575], [3.469, 1.502, 0.173], [0.924, 5.403, 7.177], [3.223, 8.681, 2.538], [6.73, 9.71, 2.111], [0.347, 2.567, 5.959], [8.795, 0.844, 9.715], [5.72, 6.325, 6.265], [1.619, 0.478, 5.18], [1.809, 9.642, 9.416], [0.168, 10.785, 6.749], [4.051, 8.437, 9.855], [2.766, 2.518, 6.595], [4.631, 1.119, 4.535], [1.633, 8.634, 4.58], [9.576, 9.255, 6.771], [8.149, 3.35, 9.1], [3.804, 4.723, 5.516], [6.111, 7.406, 8.681], [11.077, 5.873, 4.906], [2.075, 2.214, 9.405], [2.177, 4.759, 2.97], [3.746, 0.541, 2.472], [4.977, 0.187, 6.85], [11.024, 3.647, 3.403], [11.207, 6.106, 2.576], [7.635, 5.453, 0.13], [9.167, 0.543, 0.743], [6.98, 1.332, 7.906], [11.066, 10.443, 4.406], [6.213, 8.252, 11.227], [2.333, 2.675, 4.038], [6.141, 4.314, 1.762], [4.249, 3.588, 2.952], [3.839, 7.216, 4.657], [6.012, 4.203, 9.502]], "Si": [[4.745, 5.962, 5.049], [5.028, 11.003, 5.304], [5.34, 7.495, 10.092], [1.86, 5.495, 8.48], [3.753, 3.764, 6.82], [5.408, 1.513, 7.704], [0.631, 4.625, 2.475], [10.77, 5.664, 6.472], [6.362, 9.764, 0.524], [6.994, 10.94, 3.149], [8.37, 1.844, 8.536], [0.281, 9.061, 3.749], [1.774, 2.065, 5.415], [3.691, 0.115, 0.912], [2.458, 8.246, 9.894], [10.035, 2.811, 6.134], [6.785, 6.663, 7.427], [3.548, 2.299, 10.063], [2.07, 9.013, 1.415], [3.211, 8.611, 4.177], [0.117, 4.094, 10.735]]}}, "run_times": ["melt and quench on the learned potential PET-MAD-S 1.6 (with VASP's single points, to correct its pressure), 2 runs (98 atoms): 6,881 to 7,261 s each on 4 vCPUs (AMD EPYC).", "r²SCAN+rVV10 relaxation in VASP, 6 runs (98 to 103 atoms): 209 to 1,478 s each on 16 vCPUs (AMD EPYC, Intel Xeon).", "r²SCAN response to a field in VASP, 4 runs (98 to 103 atoms): 693 to 1,328 s each on 16 vCPUs (AMD EPYC, Intel Xeon).", "r²SCAN response to a field in VASP (again, by damped steps, as the Born charges had missed their sum rule), 3 runs (98 to 103 atoms): 842 to 2,381 s each on 16 vCPUs (AMD EPYC, Intel Xeon).", "r²SCAN+rVV10 force constants in VASP, 4 runs (98 to 103 atoms): 321 to 613 s each on 16 vCPUs (AMD EPYC, Intel Xeon).", "r²SCAN+rVV10 elastic constants in VASP, 6 runs (98 to 103 atoms): 625 to 2,068 s each on 16 vCPUs (AMD EPYC, Intel Xeon).", "HSE06 levels in VASP, 4 runs (98 to 103 atoms): 84 to 139 s each on 16 vCPUs (AMD EPYC).", "r²SCAN optical spectrum in VASP, 4 runs (98 to 103 atoms): 345 to 473 s each on 16 vCPUs (AMD EPYC, Intel Xeon).", "melt and quench on the learned potential PET-MAD-S 1.6, 4 runs (98 to 103 atoms): 3,128 to 8,639 s each on 4 vCPUs (AMD EPYC, Intel Xeon)."]}